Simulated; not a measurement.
{"formula": "WSe2", "space_group": "P6_3/mmc", "property": "a dopant's or impurity's charge states, levels and formation energy", "of": {"defect": "Ge on W's site"}, "series": ["Guests on W's site in WSe2 (P6_3/mmc)", "Ge on W's site in different crystals"], "results": {"r²SCAN+rVV10": {"method": {"name": "r²SCAN+rVV10 supercell at one k-point, searched from several starting structures in PBEsol, corrected for its size, and set against HSE06's band edges, with the energies of the states that are stable or nearly so from a larger supercell of 114 atoms at four k-points", "program": "VASP 6.6.1 for the supercells and the alignment of the band edges, and our DFT code for the host's permittivities, gap in HSE06 and competing phases, with our own scripts for the search, the relaxations and the size correction", "known_error": "As it's run here, against 16 measured levels of s and p elements on a site (12 in Si or Ge), this method was 0.09 eV off on average, or 7% of the gap (34% at worst), where guessing mid-gap is 31% off. That passed our mark. It gave no value for 2 more. The tests of the method as it's run here weren't blind: the calculation, and our rules for which values count, were refined after results on those cases had been seen, though nothing was fitted to them. Formation energies were checked only for 8 interstitial 3d metals in Si, and were 0.43 eV (16%) from measured ones on average, and mostly too low.", "formation_energies": "They are VASP's, all raised by 0.04 eV, which is our DFT code's difference from it on single points at a charge of −1, each with its own elements. That is because VASP's PAW files here are lighter."}, "values": {"host_band_gap_in_HSE06_eV": 1.5, "stable_charges": [1, 0, -1, -2], "transition_levels": [{"charges": "+1/0", "above_valence_band_eV": 0.28, "below_conduction_band_eV": 1.22}, {"charges": "0/-1", "above_valence_band_eV": 0.31, "below_conduction_band_eV": 1.19}, {"charges": "-1/-2", "above_valence_band_eV": 0.9, "below_conduction_band_eV": 0.61}], "formation_energy_with_fermi_level_at_valence_band_top_eV": {"+2": 3.62, "+1": 3.25, "0": 3.52, "-1": 3.84, "-2": 4.73, "-3": 6.92}, "formation_energy_with_fermi_level_in_mid_gap_eV": 3.08, "growth_for_these_energies": {"favours_the_defect": "most", "chemical_potentials_from_elements_at_0_K_eV": {"Ge": -0.07, "W": -1.01}, "in_equilibrium_with": ["solid GeSe₂ from the Materials Project"]}, "unpaired_electrons": {"+1": 1, "0": null, "-1": 1, "-2": 0}, "capture_of_a_carrier": {"charge_before": -2, "captures": "hole", "zero_phonon_line_eV": 0.89, "mean_phonon_energy_meV": null, "huang_rhys_factor": null, "classical_barrier_to_nonradiative_capture_eV": null, "emission_peak_if_radiative_eV": 0.85, "emission_width_at_300_K_eV": 0.11}}, "bader_charges": {"method": "Bader's partition of r²SCAN+rVV10's density in our DFT code, on VASP's structures and spins, in units of e. They are usually much smaller than formal charges.", "by_the_cell's_charge": {"+1": {"guest": 0.93, "atom_that_it_replaces": 1.18, "nearest_neighbours": [{"element": "Se", "count": 6, "mean_charge": -0.54, "in_the_perfect_crystal": -0.59}]}, "0": {"guest": 0.78, "atom_that_it_replaces": 1.18, "nearest_neighbours": [{"element": "W", "count": 2, "mean_charge": 1.17, "in_the_perfect_crystal": 1.17}, {"element": "Se", "count": 5, "mean_charge": -0.55, "in_the_perfect_crystal": -0.59}]}, "−1": {"guest": 0.94, "atom_that_it_replaces": 1.18, "nearest_neighbours": [{"element": "Se", "count": 6, "mean_charge": -0.6, "in_the_perfect_crystal": -0.59}]}, "−2": {"guest": 0.95, "atom_that_it_replaces": 1.18, "nearest_neighbours": [{"element": "Se", "count": 6, "mean_charge": -0.63, "in_the_perfect_crystal": -0.59}]}}}, "second_code": {"method": "Our DFT code repeated the stable states in r²SCAN+rVV10 as single points on VASP's structures and spins, with its own PAW files and its own energies of the elements. It then searched each for a lower electronic state, with the spin free and the atoms held. The structures, the band edges, any change in a larger supercell and any hydrogen-like estimate are taken from the first calculation, so those aren't checked.", "levels_above_valence_band": {"(+1/0)": {"VASP_eV": 0.28, "dft_eV": 0.27, "difference_as_percent_of_the_gap": -0.3}, "(0/−1)": {"VASP_eV": 0.31, "dft_eV": 0.33, "difference_as_percent_of_the_gap": 0.9}, "(−1/−2)": {"VASP_eV": 0.9, "dft_eV": 0.91, "difference_as_percent_of_the_gap": 0.7}}, "formation_energy_from_the_elements_in_mid_gap": {"VASP_eV": 3.99, "dft_eV": 4.03, "difference_as_percent": 0.9}, "search_by_charge": {"+1": "It found no state more than 0.05 eV lower.", "0": "It found no state more than 0.05 eV lower.", "−1": "It found no state more than 0.05 eV lower.", "−2": "It found no state more than 0.05 eV lower."}}, "g0w0": {"method": "Our DFT code ran G₀W₀ from r²SCAN, without spin–orbit coupling, on the host's own cell, with a k-mesh of 5×5×2, and on the defect's closed shells, with the supercell's 54 sites and one k-point. A closed shell's quasiparticle gives the level with the atoms held, and our own code corrects that for the cell's size, taking its charge as a point. It also adds the change that treating the layers as dielectric slabs makes to r²SCAN+rVV10's level in that cell. VASP's energy of the relaxation that follows is added where an electron leaves, and subtracted where one arrives. A level that takes several electrons at once is the mean of its steps. These levels weren't converged in the cell's size or checked against measurements, and a d or f level can depend strongly on the functional from which G₀W₀ starts.", "host's_gap_eV": 1.48, "levels": {"(+1/0)": {"r²SCAN+rVV10's_level_as_percent_of_HSE06's_gap": 19, "doubt": "Our DFT code warned of this quasiparticle, or it mixes several of r²SCAN's orbitals.", "G₀W₀'s_level_above_its_valence_band_eV": 0.21, "as_percent_of_its_gap": 14, "steps": [{"from_charge": 0, "to_charge": 1, "change_in_a_larger_supercell_eV": 0.16}]}, "(0/−1)": {"r²SCAN+rVV10's_level_as_percent_of_HSE06's_gap": 21, "G₀W₀'s_level_above_its_valence_band_eV": 0.26, "as_percent_of_its_gap": 18, "steps": [{"from_charge": 0, "to_charge": -1, "change_in_a_larger_supercell_eV": -0.4}]}, "(−1/−2)": {"r²SCAN+rVV10's_level_as_percent_of_HSE06's_gap": 60, "G₀W₀'s_level_above_its_valence_band_eV": 0.96, "as_percent_of_its_gap": 65, "steps": [{"from_charge": -2, "to_charge": -1, "change_in_a_larger_supercell_eV": -0.14}]}}}}, "HSE06": {"method": {"name": "HSE06 supercell at one k-point, with the atoms relaxed from where r²SCAN+rVV10 left them after a search in PBEsol, and also from where the other hybrid did, and corrected for its size, with r²SCAN+rVV10's changes of energy in a larger supercell of 114 atoms at four k-points", "program": "Our DFT code, after the semilocal runs in VASP 6.6.1, with our own scripts for the search, the relaxations and the size correction", "known_error": "As it's run here, against 18 measured levels of s and p elements on a site (13 in Si or Ge), this method was 0.08 eV off on average, or 9% of the gap (36% at worst), and mostly too high, where guessing mid-gap is 32% off. That passed our mark. The tests of the method as it's run here weren't blind: the calculation, and our rules for which values count, were refined after results on those cases had been seen, though nothing was fitted to them."}, "values": {"host_band_gap_eV": 1.51, "stable_charges": [1, -1, -2], "further_charges_may_be_stable": true, "transition_levels": [{"charges": "+1/-1", "above_valence_band_eV": 0.23, "below_conduction_band_eV": 1.29}, {"charges": "-1/-2", "above_valence_band_eV": 0.85, "below_conduction_band_eV": 0.66}], "capture_of_a_carrier": {"charge_before": -2, "captures": "hole", "zero_phonon_line_eV": 0.85, "mean_phonon_energy_meV": null, "huang_rhys_factor": null, "classical_barrier_to_nonradiative_capture_eV": null, "emission_peak_if_radiative_eV": 0.79, "emission_width_at_300_K_eV": 0.13}}}, "DD-RSH-CAM": {"method": {"name": "DD-RSH-CAM supercell at one k-point, with the atoms relaxed from where r²SCAN+rVV10 left them after a search in PBEsol, and corrected for its size, with r²SCAN+rVV10's changes of energy in a larger supercell of 114 atoms at four k-points", "program": "Our DFT code, after the semilocal runs in VASP 6.6.1, with our own scripts for the search, the relaxations and the size correction", "known_error": "As it's run here, against 16 measured levels of s and p elements on a site (13 in Si or Ge), this method was 0.10 eV off on average, or 10% of the gap (42% at worst), and mostly too high, where guessing mid-gap is 31% off. That passed our mark. It gave no value for 2 more. The tests of the method as it's run here weren't blind: the calculation, and our rules for which values count, were refined after results on those cases had been seen, though nothing was fitted to them."}, "values": {"host_band_gap_eV": 1.51, "stable_charges": [1, -1, -2], "further_charges_may_be_stable": true, "transition_levels": [{"charges": "+1/-1", "above_valence_band_eV": 0.25, "below_conduction_band_eV": 1.25}, {"charges": "-1/-2", "above_valence_band_eV": 0.88, "below_conduction_band_eV": 0.63}], "capture_of_a_carrier": {"charge_before": -2, "captures": "hole", "zero_phonon_line_eV": 0.88, "mean_phonon_energy_meV": null, "huang_rhys_factor": null, "classical_barrier_to_nonradiative_capture_eV": null, "emission_peak_if_radiative_eV": 0.82, "emission_width_at_300_K_eV": 0.12}}}}, "agreement": "The functionals r²SCAN+rVV10, HSE06 and DD-RSH-CAM agree that this defect can turn positive (a donor level) or negative (an acceptor level), but not on its charges: in r²SCAN+rVV10 it is stable at a charge of +1, 0, −1 and −2; in HSE06 and DD-RSH-CAM at +1, −1 and −2. A level counts here however deep it is, and needn't dope the crystal. Further charges may be stable in HSE06 and DD-RSH-CAM. Of the levels that can be compared, (−1/−2) differs most: r²SCAN+rVV10, HSE06 and DD-RSH-CAM put it 60%, 56% and 58% of the way up their gaps, and differ by 4% of the gap. These results aren't independent: the hybrids start from r²SCAN+rVV10's structures and spins, or from each other's, and try no other charge, and r²SCAN+rVV10 takes HSE06's band edges. At a charge of 0 their spins differ, with a net moment of 0 μB in r²SCAN+rVV10, 0 μB in HSE06 and 2 μB in DD-RSH-CAM.", "formation_energy_from_the_elements_in_mid_gap": {"about": "The guest comes from its element at 0 K, and any atom that it replaces returns to its own, so no compound limits their chemical potentials. The Fermi level is in the middle of HSE06's gap, and each method has its own lowest charge there. The elements have r²SCAN's structures and magnetic orders in each method, but for weak moments and moves worth under 0.05 eV, and any change that r²SCAN found in a larger supercell is added in each. Unless it's noted otherwise, the r²SCAN and rev-vdW-DF2 values are VASP's, shifted by our DFT code's difference from it on single points in r²SCAN. The HSE06 value comes from the same code and supercells as its levels, with no dispersion forces. The rev-vdW-DF2 value comes from single points in VASP on r²SCAN's structures and spins, at each charge within 0.5 eV of the lowest in r²SCAN. HSE06's and rev-vdW-DF2's formation energies haven't been checked against measurements. HSE06's value rests on elemental W, and a hybrid is poorly suited to a metal with partly filled d bands.", "r²SCAN+rVV10": {"program": "VASP, shifted towards our DFT code", "charge": -1, "energy_eV": 4.03}, "HSE06": {"program": "our DFT code", "charge": -1, "energy_eV": 4.12, "by_charge_with_fermi_level_at_valence_band_top_eV": {"+1": 4.42, "−1": 4.88, "−2": 5.73}}, "rev-vdW-DF2": {"program": "VASP, shifted towards our DFT code", "charge": -1, "energy_eV": 3.75}, "agreement": {"on_the_sign": "they agree", "spread_eV": 0.37, "spread_as_percent_of_the_mean_size": 9}}, "explaining_quantities": {"about": "These are for the first supercell, and the charges that came out stable, except those whose energy is only an estimate. Each functional relaxes from the last one's structure, and stops once it's predicted to gain under 8 meV more (16 in r²SCAN, after its first step), so distances may be a few hundredths of an Å off its own minimum, or still the last one's. One k-point can split bonds that should be equal, by as much as 6% for a soft centre in a narrow gap, and so a splitting of that size doesn't show a real distortion. A guest's move off its site may be false too. Orbitals are Kohn–Sham ones at the supercell's one k-point, which misses the band edges, and count from that functional's own valence-band top with no correction for the cell's charge, so they aren't transition levels. The nearest atoms needn't all be bonded.", "host_band_edges_on_r²SCAN+rVV10's_structure_with_the_mean_potentials_aligned": {"r²SCAN+rVV10": {"valence_band_top_eV": 0.0, "conduction_band_bottom_eV": 1.12}, "HSE06": {"valence_band_top_eV": -0.2, "conduction_band_bottom_eV": 1.3}}, "host_static_permittivity_in_r²SCAN_principal_values": [6.3, 14.6, 14.6], "r²SCAN+rVV10": {"moments_and_shares": "within VASP's atomic spheres", "nearest_atoms_of_the_replaced_atom_Å": {"Se": [2.52, 2.52, 2.53, 2.53, 2.53, 2.53]}, "by_charge": {"+1": {"no_atom_moved_in_this_functional": true, "nearest_atoms_Å": {"Se": [2.55, 2.56, 2.57, 2.57, 2.6, 2.6]}, "guest_off_its_site_Å": 0.07, "largest_move_of_a_host_atom_Å": 0.18, "the_cell's_moment_μB": 1, "moment_on_the_guest_μB": 0.0, "highest_filled_orbital": {"eV": -0.31, "percent_on_the_guest": 1}, "lowest_empty_orbital": {"eV": -0.08, "percent_on_the_guest": 2}}, "0": {"is_settled": false, "nearest_atoms_Å": {"Se": [2.45, 2.45, 2.5, 2.5, 2.6], "W": [2.87, 2.88]}, "guest_off_its_site_Å": 0.65, "largest_move_of_a_host_atom_Å": 0.34, "the_cell's_moment_μB": 0, "highest_filled_orbital": {"eV": -0.15, "percent_on_the_guest": 1}, "lowest_empty_orbital": {"eV": 0.38, "percent_on_the_guest": 2}}, "-1": {"no_atom_moved_in_this_functional": true, "nearest_atoms_Å": {"Se": [2.52, 2.53, 2.55, 2.55, 2.6, 2.6]}, "guest_off_its_site_Å": 0.08, "largest_move_of_a_host_atom_Å": 0.14, "the_cell's_moment_μB": 1, "moment_on_the_guest_μB": 0.01, "highest_filled_orbital": {"eV": 0.47, "percent_on_the_guest": 1}, "lowest_empty_orbital": {"eV": 0.74, "percent_on_the_guest": 3}}, "-2": {"no_atom_moved_in_this_functional": true, "nearest_atoms_Å": {"Se": [2.53, 2.53, 2.53, 2.54, 2.58, 2.58]}, "guest_off_its_site_Å": 0.09, "largest_move_of_a_host_atom_Å": 0.12, "the_cell's_moment_μB": 0, "highest_filled_orbital": {"eV": 0.82, "percent_on_the_guest": 2}, "lowest_empty_orbital": {"eV": 1.47, "percent_on_the_guest": 6}}}}, "HSE06": {"moments_and_shares": "Hirshfeld's and Voronoi's, in our DFT code", "nearest_atoms_of_the_replaced_atom_Å": {"Se": [2.52, 2.52, 2.52, 2.52, 2.52, 2.52]}, "by_charge": {"+1": {"nearest_atoms_Å": {"Se": [2.53, 2.54, 2.55, 2.56, 2.58, 2.59]}, "guest_off_its_site_Å": 0.06, "largest_move_of_a_host_atom_Å": 0.18, "the_cell's_moment_μB": 1, "moment_on_the_guest_μB": 0.02, "highest_filled_orbital": {"eV": -0.35, "percent_on_the_guest": 1}, "lowest_empty_orbital": {"eV": 0.21, "percent_on_the_guest": 3}}, "-1": {"nearest_atoms_Å": {"Se": [2.5, 2.51, 2.54, 2.54, 2.58, 2.59]}, "guest_off_its_site_Å": 0.08, "largest_move_of_a_host_atom_Å": 0.14, "the_cell's_moment_μB": 1, "moment_on_the_guest_μB": 0.03, "highest_filled_orbital": {"eV": 0.44, "percent_on_the_guest": 3}, "lowest_empty_orbital": {"eV": 1.15, "percent_on_the_guest": 4}}, "-2": {"nearest_atoms_Å": {"Se": [2.51, 2.52, 2.52, 2.52, 2.57, 2.57]}, "guest_off_its_site_Å": 0.09, "largest_move_of_a_host_atom_Å": 0.11, "the_cell's_moment_μB": 0, "highest_filled_orbital": {"eV": 0.85, "percent_on_the_guest": 3}, "lowest_empty_orbital": {"eV": 1.89, "percent_on_the_guest": 3}}}}, "DD-RSH-CAM": {"moments_and_shares": "Hirshfeld's and Voronoi's, in our DFT code", "nearest_atoms_of_the_replaced_atom_Å": {"Se": [2.52, 2.52, 2.52, 2.52, 2.52, 2.52]}, "by_charge": {"+1": {"nearest_atoms_Å": {"Se": [2.54, 2.54, 2.56, 2.56, 2.59, 2.59]}, "guest_off_its_site_Å": 0.06, "largest_move_of_a_host_atom_Å": 0.18, "the_cell's_moment_μB": 1, "moment_on_the_guest_μB": 0.02, "highest_filled_orbital": {"eV": -0.34, "percent_on_the_guest": 1}, "lowest_empty_orbital": {"eV": 0.27, "percent_on_the_guest": 3}}, "-1": {"nearest_atoms_Å": {"Se": [2.51, 2.51, 2.54, 2.54, 2.59, 2.59]}, "guest_off_its_site_Å": 0.08, "largest_move_of_a_host_atom_Å": 0.14, "the_cell's_moment_μB": 1, "moment_on_the_guest_μB": 0.03, "highest_filled_orbital": {"eV": 0.45, "percent_on_the_guest": 3}, "lowest_empty_orbital": {"eV": 1.16, "percent_on_the_guest": 4}}, "-2": {"nearest_atoms_Å": {"Se": [2.52, 2.52, 2.52, 2.53, 2.57, 2.57]}, "guest_off_its_site_Å": 0.09, "largest_move_of_a_host_atom_Å": 0.11, "the_cell's_moment_μB": 0, "highest_filled_orbital": {"eV": 0.83, "percent_on_the_guest": 3}, "lowest_empty_orbital": {"eV": 1.89, "percent_on_the_guest": 4}}}}}, "structure": {"host": {"relaxed_in": "r²SCAN+rVV10", "relaxed_by": "our DFT code", "cell": {"a": 3.3, "c": 13.151}, "sites": [["W", "2c", "1/3", "2/3", 0.25], ["Se", "4f", "1/3", "2/3", 0.6234]], "starting_structure": "a measured one from the Crystallography Open Database"}, "defect_in_r²SCAN+rVV10": {"supercell_vectors_Å": [[9.9, 0.0, 0.0], [4.95, 8.574, 0.0], [0.0, 0.0, 13.151]], "the_16_nearest_atoms_from_the_guest_by_charge_Å": {"+1": [["Se", -0.07, 1.97, 1.62], ["Se", -0.07, 1.97, -1.63], ["Se", 1.69, -1.07, 1.62], ["Se", 1.68, -1.06, -1.63], ["Se", -1.76, -1.02, 1.61], ["Se", -1.75, -1.02, -1.63], ["W", 3.36, -0.07, -0.01], ["W", 1.62, 2.95, -0.01], ["W", -3.45, -0.05, -0.01], ["W", -1.76, 2.97, -0.01], ["W", -1.79, -2.98, -0.01], ["W", 1.71, -3.03, -0.01], ["Se", 3.23, 1.87, 1.63], ["Se", 3.23, 1.87, -1.64], ["Se", -0.04, -3.82, 1.64], ["Se", -0.04, -3.82, -1.66]], "0, not settled": [["Se", 1.3, -1.4, -1.52], ["Se", -0.57, 1.83, -1.52], ["Se", -0.6, 1.62, 1.81], ["Se", 1.11, -1.33, 1.81], ["Se", -2.05, -1.19, -1.07], ["W", 1.18, 2.61, 0.22], ["W", 2.85, -0.28, 0.22], ["Se", -2.32, -1.34, 2.09], ["W", -2.23, 2.74, 0.25], ["W", 1.25, -3.3, 0.24], ["Se", 2.83, 1.63, -1.43], ["Se", 2.77, 1.6, 1.91], ["W", -3.9, -0.33, 0.39], ["W", -2.24, -3.22, 0.39], ["Se", -3.79, 1.57, -1.34], ["Se", -0.54, -4.07, -1.34]], "-1": [["Se", -0.08, 1.94, 1.62], ["Se", -0.08, 1.94, -1.62], ["Se", 1.66, -1.06, -1.63], ["Se", 1.66, -1.06, 1.62], ["Se", -1.77, -1.03, 1.6], ["Se", -1.77, -1.03, -1.61], ["W", 3.32, -0.04, -0.01], ["W", 1.61, 2.91, 0.0], ["W", -1.75, 2.91, 0.0], ["W", 1.69, -2.98, 0.0], ["W", -3.46, -0.04, -0.01], ["W", -1.81, -2.98, -0.01], ["Se", 3.22, 1.87, 1.65], ["Se", 3.22, 1.87, -1.66], ["Se", -0.05, -3.82, 1.63], ["Se", -0.06, -3.82, -1.64]], "-2": [["Se", -0.09, 1.94, 1.61], ["Se", 1.64, -1.06, 1.61], ["Se", 1.64, -1.05, -1.63], ["Se", -0.09, 1.95, -1.63], ["Se", -1.76, -1.02, 1.59], ["Se", -1.76, -1.02, -1.59], ["W", 1.59, 2.92, -0.01], ["W", 3.33, -0.08, -0.01], ["W", -1.74, 2.91, -0.01], ["W", 1.64, -2.97, -0.01], ["W", -1.79, -2.99, 0.0], ["W", -3.49, -0.06, 0.0], ["Se", 3.21, 1.86, 1.64], ["Se", 3.21, 1.85, -1.65], ["Se", -3.36, 1.87, 1.64], ["Se", -3.37, 1.87, -1.65]]}}}, "notes": {"on all the methods": ["Charges from +2 to −4 were calculated, in a supercell of 54 atoms whose images lie 9.9 Å apart. There, at one mean-value k-point, away from Γ, VASP relaxed 109 defect structures with PBEsol, and then, with r²SCAN+rVV10, the best at each charge that the defect held. A relaxation stops, often at its first step in the second functional, once it is predicted to gain under 4 meV more in the first or 8 meV in the second (16 after its first step), and that gain is counted. One that runs out of steps may have up to 50 meV left. The size correction (after Kumagai and Oba) uses a static permittivity of 6.4 to 14.6 by axis. That correction takes the crystal as uniform, and served for the search's comparisons of sites, structures and spins in PBEsol and r²SCAN+rVV10, and for relaxation energies. For the formation energies and levels it was then replaced, in each functional and supercell, by a like correction for a Gaussian charge in a stack of dielectric slabs, one for each layer, with 0.7 Å of vacuum between them and the same overall permittivities. That includes a dipole across the nearest gap between layers, whose size was matched to the far atoms' potentials. None of the tests against measurements used the slabs. Of the structures in PBEsol, 60 began from random distortions, at charges of +2, +1, 0, −1 and −2, and one of these came to no usable end. Where PBEsol left other forms near the best there, the lowest few were relaxed in r²SCAN+rVV10 too. Last, ten in PBEsol began from the best structure of a nearby charge. That stage found no clearly lower state that is counted. Since the first supercell's size can decide between close structures, five more of them, at charges of +1, 0 and −1, were relaxed in r²SCAN+rVV10 in a larger one too. For the charge −1 such a structure lies 0.11 eV (7% of HSE06's gap) below the earlier choice there, and 0.06 eV above it in the first supercell. It takes that one's place in both cells. A structure that was replaced didn't go on to the hybrids, in which it could be the lower.", "An electron that might trap itself beside it wasn't sought.", "Only the nearest neighbours are listed, so longer bonds may be left out.", "Every value leaves out spin–orbit coupling, which in r²SCAN+rVV10 narrows the host's gap by 0.08 eV (7%).", "The host was relaxed with its symmetry kept. On a coarser k-mesh that both codes took, VASP's gap with the supercell's PAW files differs from our DFT code's in HSE06 by +0.019 eV (+1.3%), and in DD-RSH-CAM by +0.040 eV (+2.7%).", "DD-RSH-CAM's share of exact exchange comes from the electronic permittivity in r²SCAN, and wasn't made self-consistent. Fitted to the screening in the random-phase approximation on r²SCAN's bands, its inverse range is 1.36 Å⁻¹.", "The search can still miss a lower structure. In 91 settled defects of a random sample, twelve further random starting structures at each charge that they held lowered the least energy at some Fermi level by over 0.1 eV in 11, in r²SCAN's first supercell. The median of those falls was 0.4 eV (17% of the gap), and the largest 1.9 eV. Counting unstable charges too, 27 of 424 states fell by over 0.1 eV. This record's values include no such further random structures.", "To scale any error here, 0.1 eV is 6.7% of this crystal's gap in HSE06. The tests and other runs of ours that the methods' notes cite mostly used earlier builds of the programs."], "on r²SCAN+rVV10": ["Aligned by the mean electrostatic potential, HSE06's valence-band top lies 0.20 eV below r²SCAN+rVV10's, and its conduction-band bottom 0.18 eV above r²SCAN+rVV10's, whose gap is 1.12 eV with the supercell's settings. Unless it is said below, a deep level stays put while those edges move, so its depth changes by that edge's shift.", "With r²SCAN+rVV10, VASP also relaxed the states that are stable or nearly so in a larger supercell, of 114 atoms whose images lie 14.4 Å apart, and corrected them likewise. That changed their energies by +0.34 eV at +2, +0.17 eV at +1, +0.33 eV at 0, −0.07 eV at −1 and −0.21 eV at −2. In that cell they and the perfect crystal were last relaxed with four k-points in place of one, which by itself changed their energies by up to 0.04 eV. But at +2 the run with four can't be used, as it didn't finish, moved the far atoms too or brought one of the defect's levels into a band. So the energy there is less sure, and takes that change from the nearest charge that has its own. The results include those changes, while the structures and the relaxation that follows a capture are the first cell's. Any other charge takes the change of the nearest one that was repeated, or of that one's earlier structure where the larger cell chose another. Counting from the valence-band top, and with the structures that the larger cell chose, the first cell alone gave (+1/0) at 0.12 eV; (0/−1) at 0.71 eV; (−1/−2) at 1.03 eV. A still larger cell might move (+1/0), (0/−1) and (−1/−2) by up to as much again, either way.", "At a charge of 0, it has 5 Se at 2.45 to 2.60 Å and 2 W at 2.87 Å, where W had 6 Se at 2.53 Å (of which 1 Se is now 3.40 Å away), and lies 0.7 Å off the site. At a charge of −1, with one unpaired electron and 57% of the atoms' spin on two W, it has 6 Se at 2.52 to 2.60 Å, where W had 6 Se at 2.53 Å. At a charge of +1, with one unpaired electron and 68% of the atoms' spin on three W, it has 6 Se at 2.55 to 2.60 Å, where W had 6 Se at 2.53 Å. At a charge of −2, it has 6 Se at 2.53 to 2.58 Å, where W had 6 Se at 2.53 Å.", "At a charge of −2 the defect can capture a hole from the valence-band top, which frees 0.89 eV. The atoms then move, by 1.5 amu^½ Å in mass-weighted distance, and give 0.04 eV to phonons, so the emission peaks at 0.85 eV. They relax too little within the cell for the phonons' energy to be told from noise, but by a classical estimate the band is 0.11 eV wide at half its height at 300 K. As it came, that energy is 17 meV, for a Huang–Rhys factor of 2.5, which is only for information. The two states' parabolas cross 4.1 eV up, which is the classical barrier to capture without light. Any error in HSE06's gap passes into these energies. With so little relaxation the barrier can't be told from noise either. In our tests of an earlier version of this method in GaN, emission peaks were 0.15 to 0.9 eV too low, or 4 to 26% of its gap.", "Each layer's mean position in its plane was held, since in a supercell one defect can make whole layers slide, as it couldn't in a large crystal. The spin isn't settled, since in the first supercell, with two unpaired electrons the charge of 0 lies only about 0.05 eV higher than with none. No sure result came of the search for a distortion that traps a hole at a charge of 0, so a lower state at a charge of +1 may have been missed.", "At a charge of −3, where it isn't stable, the last carriers may be the band's own, which only so small a cell holds near the defect. The charge 0 is stable by only 0.02 eV, which is within this method's error, so it may not be stable at all.", "The chemical potentials rest on energies at 0 K in r²SCAN+rVV10, by our DFT code, of the elements, the host and any competing phases, each relaxed within its symmetry and searched for lower magnetic states in small cells. Those phases were picked from lists of known and predicted crystals by earlier calculations and learned potentials' estimates, so one may have been missed. Unmeasured cells that seem to be only the host with a little of the guest weren't counted.", "The formation energy depends only on the difference between the two chemical potentials, and other pairs may give the same."], "on HSE06": ["Our DFT code then relaxed the perfect cell and eight of the defect's structures in HSE06, on the same lattice but without dispersion forces. The perfect cell's atoms moved by up to 0.01 Å, which gained 0.03 eV, and the defect's structures were given the same moves beforehand. The valence-band top and the gap of 1.51 eV are HSE06's by our DFT code for the crystal's own cell, whose atoms were relaxed likewise, but on a k-mesh and with its symmetry kept. That widened the gap by 0.01 eV.", "At each structure's end our DFT code searched for a lower electronic state, with the net spin free. The atoms were held in that search, so it can miss a state that is lower only once they have moved. For the states that count it found none more than 0.03 eV lower.", "At a charge of 0 the defect was also relaxed from the structure and spin that it has in DD-RSH-CAM, which gave no clearly lower state that it holds tightly.", "With r²SCAN+rVV10, VASP also relaxed the states that are stable or nearly so in a larger supercell, of 114 atoms whose images lie 14.4 Å apart, and corrected them likewise. That changed their energies by +0.34 eV at +2, +0.17 eV at +1, +0.33 eV at 0, −0.07 eV at −1 and −0.21 eV at −2. In that cell they and the perfect crystal were last relaxed with four k-points in place of one, which by itself changed their energies by up to 0.04 eV. But at +2 the run with four can't be used, as it didn't finish, moved the far atoms too or brought one of the defect's levels into a band. So the energy there is less sure, and takes that change from the nearest charge that has its own. HSE06 wasn't run in that cell, and its energies at those charges are given the same changes. A still larger cell might move a level by up to as much again, either way. Any other charge takes the change of the nearest one that was repeated, or of that one's earlier structure where the larger cell chose another.", "As the Fermi level rises through the gap, the defect's charge goes from +1 to −1, then −2. (+1/−1) lies 0.23 eV above the valence-band top and 1.29 eV below the conduction-band bottom. It takes more than one electron at once, but there the charge 0 lies 0.04 eV higher, so near that a negative U isn't shown. (−1/−2) lies 0.85 eV above the valence-band top and 0.66 eV below the conduction-band bottom.", "Counting from the valence-band top, the study from r²SCAN+rVV10's energies, in HSE06's gap of 1.50 eV on r²SCAN's structure, has (+1/0) at 0.28 eV; (0/−1) at 0.31 eV; (−1/−2) at 0.89 eV.", "At a charge of +1, with one unpaired electron and 68% of the atoms' spin on four W, it has 6 Se at 2.53 to 2.59 Å, where W had 6 Se at 2.52 Å. At a charge of −1, with one unpaired electron and 54% of the atoms' spin on two W, it has 6 Se at 2.50 to 2.59 Å, where W had 6 Se at 2.52 Å. At a charge of −2, it has 6 Se at 2.51 to 2.57 Å, where W had 6 Se at 2.52 Å.", "At a charge of 0 it can rearrange, but the best such structure that was found misses being stable by 0.04 eV where it comes nearest: it has 5 Se at 2.44 to 2.59 Å and 2 W at 2.88 Å, where W had 6 Se at 2.52 Å (of which 1 Se is now 3.39 Å away), and lies 0.6 Å off the site.", "The defect's own relaxation in HSE06 gained 0.01 eV at +2, 0.01 eV at +1, 0.01 eV at 0, 0.01 eV at −1, 0.01 eV at −2 and 0.01 eV at −3.", "At a charge of −2 the defect can capture a hole from the valence-band top, which frees 0.85 eV. The atoms then move, by 1.4 amu^½ Å in mass-weighted distance, and give 0.06 eV to phonons, so the emission peaks at 0.79 eV. They relax too little within the cell for the phonons' energy to be told from noise, but by a classical estimate the band is 0.13 eV wide at half its height at 300 K. As it came, that energy is 16 meV, for a Huang–Rhys factor of 3.7, which is only for information. The two states' parabolas cross 2.8 eV up, which is the classical barrier to capture without light. Any error in HSE06's gap passes into these energies. With so little relaxation the barrier can't be told from noise either. This hybrid's light, as it's calculated here, wasn't checked against measurement.", "Each layer's mean position in its plane was held, since in a supercell one defect can make whole layers slide, as it couldn't in a large crystal. No sure result came of the search for a distortion that traps a hole at a charge of 0, so a lower state at a charge of +1 may have been missed."], "on DD-RSH-CAM": ["Our DFT code then relaxed the perfect cell and seven of the defect's structures in DD-RSH-CAM, on the same lattice but without dispersion forces. The perfect cell's atoms moved by up to 0.01 Å, which gained 0.02 eV, and the defect's structures were given the same moves beforehand. The valence-band top and the gap of 1.51 eV are DD-RSH-CAM's by our DFT code for the crystal's own cell, whose atoms were relaxed likewise, but on a k-mesh and with its symmetry kept. That widened the gap by 0.01 eV. DD-RSH-CAM's share of exact exchange falls from 100% at short range to 8% at long range, which is the inverse of the crystal's electronic permittivity, and is half way between at 0.4 Å. Where a band edge is made of d levels whose shell isn't full, DD-RSH-CAM's gap can be far too wide: by 1 to 3 eV in the monoxides from MnO to NiO (Liu et al., 2020, J. Phys.: Condens. Matter 32, 015502). In our tests it is 0.7 eV too wide in TiO₂, whose shell is empty, and in LiCoO₂, whose cobalt has no moment, it is 6.5 eV where HSE06 gives 4.2.", "At each structure's end our DFT code searched for a lower electronic state, with the net spin free. The atoms were held in that search, so it can miss a state that is lower only once they have moved. For the states that count it found none more than 0.03 eV lower.", "With r²SCAN+rVV10, VASP also relaxed the states that are stable or nearly so in a larger supercell, of 114 atoms whose images lie 14.4 Å apart, and corrected them likewise. That changed their energies by +0.34 eV at +2, +0.17 eV at +1, +0.33 eV at 0, −0.07 eV at −1 and −0.21 eV at −2. In that cell they and the perfect crystal were last relaxed with four k-points in place of one, which by itself changed their energies by up to 0.04 eV. But at +2 the run with four can't be used, as it didn't finish, moved the far atoms too or brought one of the defect's levels into a band. So the energy there is less sure, and takes that change from the nearest charge that has its own. DD-RSH-CAM wasn't run in that cell, and its energies at those charges are given the same changes. A still larger cell might move a level by up to as much again, either way. Any other charge takes the change of the nearest one that was repeated, or of that one's earlier structure where the larger cell chose another.", "As the Fermi level rises through the gap, the defect's charge goes from +1 to −1, then −2. (+1/−1) lies 0.25 eV above the valence-band top and 1.25 eV below the conduction-band bottom. It takes more than one electron at once, but there the charge 0 lies 0.02 eV higher, so near that a negative U isn't shown. (−1/−2) lies 0.88 eV above the valence-band top and 0.63 eV below the conduction-band bottom.", "Counting from the valence-band top, the study from r²SCAN+rVV10's energies, in HSE06's gap of 1.5 eV, has (+1/0) at 0.28 eV; (0/−1) at 0.31 eV; (−1/−2) at 0.89 eV. That puts (+1/0) 1.22 eV, (0/−1) 1.19 eV and (−1/−2) 0.61 eV below HSE06's conduction-band bottom.", "At a charge of +1, with one unpaired electron and 69% of the atoms' spin on four W, it has 6 Se at 2.54 to 2.59 Å, where W had 6 Se at 2.52 Å. At a charge of −1, with one unpaired electron and 53% of the atoms' spin on two W, it has 6 Se at 2.51 to 2.59 Å, where W had 6 Se at 2.52 Å. At a charge of −2, it has 6 Se at 2.52 to 2.57 Å, where W had 6 Se at 2.52 Å.", "The defect's own relaxation in DD-RSH-CAM gained 0.00 eV at +2, 0.01 eV at +1, 0.01 eV at 0, 0.01 eV at −1, 0.01 eV at −2 and 0.02 eV at −3.", "At a charge of −2 the defect can capture a hole from the valence-band top, which frees 0.88 eV. The atoms then move, by 1.6 amu^½ Å in mass-weighted distance, and give 0.05 eV to phonons, so the emission peaks at 0.82 eV. They relax too little within the cell for the phonons' energy to be told from noise, but by a classical estimate the band is 0.12 eV wide at half its height at 300 K. As it came, that energy is 16 meV, for a Huang–Rhys factor of 3.3, which is only for information. The two states' parabolas cross 3.1 eV up, which is the classical barrier to capture without light. Any error in DD-RSH-CAM's gap passes into these energies. With so little relaxation the barrier can't be told from noise either. This hybrid's light, as it's calculated here, wasn't checked against measurement.", "Each layer's mean position in its plane was held, since in a supercell one defect can make whole layers slide, as it couldn't in a large crystal. No sure result came of the search for a distortion that traps a hole at a charge of 0, so a lower state at a charge of +1 may have been missed."]}, "run_times": ["HSE06 single point, with a search for lower states, in our DFT code, 2 runs (54 atoms): 301 to 1,740 s each on 8 vCPUs (AMD EPYC, Intel Xeon).", "HSE06 relaxation, with a search for lower states, in our DFT code, 8 runs (54 atoms): 198 to 1,940 s each on 8 vCPUs (AMD EPYC, Intel Xeon).", "HSE06 band edges of the host in our DFT code (6 atoms): 7 s on 16 vCPUs (AMD EPYC).", "HSE06 relaxation of the host's own cell in our DFT code (6 atoms): 26 s on 8 vCPUs (Intel Xeon).", "HSE06 band edges of the host in our DFT code (6 atoms): 41 s on 8 vCPUs (Intel Xeon).", "DD-RSH-CAM single point, with a search for lower states, in our DFT code, 2 runs (54 atoms): 548 to 2,150 s each on 8 vCPUs (AMD EPYC, Intel Xeon).", "DD-RSH-CAM relaxation, with a search for lower states, in our DFT code, 8 runs (54 atoms): 205 to 2,405 s each on 8 vCPUs (AMD EPYC, Intel Xeon).", "DD-RSH-CAM band edges of the host in our DFT code (6 atoms): 7 s on 16 vCPUs (AMD EPYC).", "DD-RSH-CAM relaxation of the host's own cell in our DFT code (6 atoms): 17 s on 8 vCPUs (Intel Xeon).", "DD-RSH-CAM band edges of the host in our DFT code (6 atoms): 17 s on 8 vCPUs (AMD EPYC).", "HSE06 relaxation, with a search for lower states, in our DFT code (54 atoms): 23 s on one H200.", "HSE06 single point of a reference in our DFT code, 2 runs (1 to 2 atoms): 14 to 20 s each on 8 vCPUs (AMD EPYC).", "r²SCAN+rVV10 single point, with a search for lower states, in our DFT code, 5 runs (54 atoms): 82 to 245 s each on 8 vCPUs (AMD EPYC, Intel Xeon).", "r²SCAN+rVV10 single point of a reference in our DFT code, 2 runs (1 to 2 atoms): 3 s each on 8 vCPUs (AMD EPYC).", "G₀W₀ of the host in our DFT code (6 atoms): 12 s on 16 vCPUs (AMD EPYC).", "G₀W₀ of a doped supercell in our DFT code, 2 runs (54 atoms): 65 to 66 s each on 16 vCPUs (AMD EPYC)."]}